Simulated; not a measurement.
{"formula": "CsYbCoS3", "space_group": "Cmcm", "property": "relaxed structure and formation energy", "method": {"name": "r²SCAN+rVV10", "program": "our DFT code", "known_error": "On compounds with a large volume per atom in our tests, it missed measured formation enthalpies by 0.06 eV per atom and volumes by 1.7% on average."}, "notes": ["The values with spin–orbit coupling rest on a further run, with no atom moved and the spins started along c. All the others leave it out. In our tests on six compounds, our DFT code and VASP differed by 0.01 eV per atom on average in the coupling's effect on the formation energy.", "The hull is built from a list of measured and predicted phases of these elements, in the same method. Most of those were relaxed by a learned potential and then loosely by DFT, which in a few left the potential's cell as it was.", "In our tests the cohesive energies of 22 transition metals missed by 0.4 eV per atom on average, and a compound carries its elements' errors in proportion.", "A label such as S1 counts that element's sites, in the structure's order.", "Our list of phases has no other structure of this formula, so none was compared.", "r²SCAN binds trivalent Yb too weakly, by about 0.6 eV for each Yb atom beyond its usual error, and divalent YbCl₂ by 0.4, in our tests against measurement. It also puts Yb's filled 4f levels too high, which narrows the gap of a compound of divalent Yb or closes it.", "r²SCAN+rVV10 can give a metal moments that are too large, or that the real one lacks, and can choose the wrong order."], "caution": "Some of these results are doubtful; see the notes after them.", "structure": {"cell": {"a": 3.918, "b": 15.216, "c": 10.36}, "sites": [["Cs", "4c", 0, 0.263, 0.25], ["Yb", "4a", 0, 0, 0], ["Co", "4c", 0, 0.5372, 0.25], ["S", "4c", 0, 0.9527, 0.25], ["S", "8f", 0, 0.386, 0.5639]], "relaxed_in": "r²SCAN+rVV10", "before_relaxation": {"source": "a calculated one from the Materials Project", "space_group": "Cmcm", "cell": {"a": 3.987, "b": 15.621, "c": 10.836}, "sites": [["Cs", "4c", 0, 0.2643, 0.25], ["Yb", "4a", 0, 0, 0], ["Co", "4c", 0, 0.541, 0.25], ["S", "4c", 0, 0.957, 0.25], ["S", "8f", 0, 0.3856, 0.5788]]}}, "values": {"formation_energy_eV_per_atom": -1.488, "energy_above_hull_meV_per_atom": 0, "cohesive_energy_eV_per_atom": 4.36, "band_gap_eV": 0.0, "states_at_fermi_level_per_eV_per_atom": 0.51, "unenhanced_sommerfeld_coefficient_mJ_per_K2_per_mol_of_atoms": 1.2, "density_g_per_cm3": 4.96, "volume_Å3_per_atom": 25.74, "magnetic_order": "antiferromagnetic", "kind_of_order_is_decided_in_this_method": true, "net_moment_μB_per_formula_unit": 0.0, "formation_energy_with_spin_orbit_eV_per_atom": -1.503, "band_gap_with_spin_orbit_eV": 0.0, "states_at_fermi_level_with_spin_orbit_per_eV_per_atom": 0.54, "dimensions_of_bonding": 3, "is_polar": false, "nearest_neighbours_Å": {"Co–S": 2.25, "Yb–S": 2.69, "Cs–S": 3.49}, "neighbours": {"Cs": "8 S (2 at 3.49, 4 at 3.56 and 2 at 3.75 Å)", "Yb": "6 S (2 at 2.69 and 4 at 2.70 Å) [YbS₆ octahedron, angles 86 to 94°]", "Co": "4 S (2 at 2.25 and 2 at 2.34 Å) [CoS₄ tetrahedron, angles 107 to 118°]", "S1": "2 Co at 2.34 Å (113° apart), 2 Yb at 2.69 Å and 2 Cs at 3.49 Å", "S2": "1 Co at 2.25 Å, 2 Yb at 2.70 Å and 3 Cs (2 at 3.56 and 1 at 3.75 Å)"}, "shortest_distances_of_other_pairs_Å": {"Yb–Co": 3.3, "Cs–Cs": 3.92, "Yb–Yb": 3.92, "Co–Co": 3.92, "Cs–Co": 3.95}, "lowest_mixture_of_other_formulas": [{"formula": "CsYbS2", "space_group": "P6_3/mmc", "share_of_atoms": 0.333, "formation_energy_eV_per_atom": -1.938, "structure_is_from": "the Materials Project"}, {"formula": "Cs2Co3S4", "space_group": "Ibam", "share_of_atoms": 0.25, "formation_energy_eV_per_atom": -0.863, "structure_is_from": "the Materials Project"}, {"formula": "CsYb3S4", "space_group": "P6_3/mmc", "share_of_atoms": 0.222, "formation_energy_eV_per_atom": -2.295, "structure_is_by_analogy": true}, {"formula": "Co3S4", "space_group": "Fd-3m", "share_of_atoms": 0.194, "formation_energy_eV_per_atom": -0.559, "structure_is_from": "the Materials Project"}], "energy_above_that_mixture_meV_per_atom": -7}, "notes_on_the_results": {"notes": ["DFT reaches this structure both by itself and after a learned potential has taken the relaxation's first steps. No distortion of lower symmetry was looked for, except any that an order of spins or orbitals brings, so the crystal may be unstable against one.", "The states at the Fermi level are averaged over about 0.1 eV. Its bands overlap so little that this average may be what gives it most of them, so they and the Sommerfeld coefficient are only rough.", "Through its 6 S, Yb shares edges with 2 Yb and 4 Co, and corners with 2 Yb (Yb–S–Yb 149°). Through its 4 S, Co shares edges with 4 Yb, and corners with 2 Co (Co–S–Co 113°). That count leaves out Cs.", "The formation energy is relative to bcc Cs, fcc Yb, ferromagnetic fcc Co (lower in r²SCAN+rVV10 than its usual form) and orthorhombic S₈.", "The relaxed crystal is itself among the listed phases, one from the Materials Project, and the Materials Project or the COD lists a sample in its space group.", "Any gap is under 0.05 eV, as the valence and conduction bands touch or nearly do.", "With an open 4f shell on Yb, the crystal may really have a gap: in our tests r²SCAN left none in NaYbS₂, to which HSE06 gave 2.2 eV."]}, "run_times": {"relaxation_and_ground_state": ["Our DFT code, r²SCAN+rVV10 single point, 3 runs (12 atoms): from 32 s (144 k-points, light settings) to 2.6 min (48 k-points, spin-polarised) on 4 vCPUs (AMD EPYC), summing to 5.0 min.", "Our DFT code, r²SCAN+rVV10 single point, 13 runs (spin-polarised): from 39 s (12 atoms, 144 k-points, light settings) to 5.5 min (24 atoms, 72 k-points, light settings) on 16 vCPUs (AMD EPYC), summing to 24 min.", "Our DFT code, r²SCAN+rVV10 relaxation, 3 runs (spin-polarised): from 2.3 min (12 atoms, 120 k-points, 5 steps) to 17 min (24 atoms, 60 k-points, 5 steps) on 16 vCPUs (AMD EPYC), summing to 23 min.", "Our DFT code, r²SCAN+rVV10 single point with band energies (24 atoms, 144 k-points, bands at 144 k-points, spin-polarised): 8.1 min on 16 vCPUs (AMD EPYC).", "Our DFT code, r²SCAN+rVV10 single point with density of states (24 atoms, 45 k-points, 360-point k-mesh for the density of states, spin-polarised): 4.1 min on 16 vCPUs (AMD EPYC).", "Our DFT code, r²SCAN+rVV10+SOC single point with density of states (24 atoms, 45 k-points, 360-point k-mesh for the density of states): 35 min on 16 vCPUs (AMD EPYC).", "Together these used 25 vCPU-hours."]}}